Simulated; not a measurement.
{"formula": "MgMnV4O12", "space_group": "P1", "property": "orbital make-up of the electronic states", "method": {"name": "r²SCAN+U (U = 1.7 eV on Mn and 1 eV on V), with Löwdin's projections of the states", "program": "our DFT code", "known_error": "In our tests on eleven compounds of Cr to Ni, VASP's U, which acts on other orbitals than our DFT code's, gave the d states 1 to 9 points more of the valence edge, in one made the lowest empty state another band's, and moved the d states' centre up by up to 0.4 eV and the anion's p down by up to 0.6 in the five where those were compared, while another choice of orbitals often changes a share by 10 to 60% of itself."}, "notes": ["Our DFT code projects the states on free atoms' orbitals, made orthogonal by Löwdin's method, and our own script averages over energy, so counts and shares are approximate.", "A shell's centre is the mean energy of the middle 80% of its filled states, over all its element's atoms, and its marks are the means around their 10% and 90% points. Its count includes its share of the bonds, so a formally empty shell has one too.", "What a shell has below the lowest energy that is counted, as in the 2s bands of N, O and F, is left out, so its count can be short.", "Energies are from the valence-band top, and states are counted down to −12 eV. A shell may have gaps between its marks, so its centre is a mean and needn't be a level. Weight in a distant band can pull a mark far out, and the centre too.", "The U lowers the filled states of the shell that it acts on and raises the empty ones, so these figures depend on its size.", "The shares of the highest filled and the lowest empty state are means over any states that are degenerate with them. Those within 0.3 eV can differ, since a flatter band nearby can outweigh that state.", "The rest of the states lies in shells that aren't named, such as most elements' outer s, or in no orbital, as between the atoms. Most metals' empty p shells aren't projected on, so their neighbours' counts and shares take in part of that weight.", "The remaining notes are on the crystal's structure and ground state.", "In our tests on oxides, the gap in r²SCAN with a U missed measured ones by 0.5 eV on average, and was about as often too wide as too narrow.", "r²SCAN+U can choose the wrong magnetic order, or give one to a crystal that really has none."], "caution": "The crystal's structure or ground state is in some doubt; see the notes after the results.", "values": {"filled_shells": {"Mn 3d": {"electrons_per_atom": 4.9, "centre_eV": -4.08, "lower_mark_eV": -6.3, "upper_mark_eV": -1.4}, "V 3d": {"electrons_per_atom": 2.9, "centre_eV": -4.52, "lower_mark_eV": -6.2, "upper_mark_eV": -1.7}, "O 2p": {"electrons_per_atom": 4.8, "centre_eV": -3.89, "lower_mark_eV": -6.0, "upper_mark_eV": -2.0}}, "shares_within_0.3_eV_of_the_valence_band_top_percent": {"V 3d": 58, "O 2p": 31, "Mn 3d": 9, "the rest": 3}, "shares_within_0.3_eV_of_the_conduction_band_bottom_percent": {"V 3d": 48, "O 2p": 25, "Mn 3d": 22, "the rest": 5}, "shares_of_the_highest_filled_state_percent": {"V 3d": 60, "O 2p": 31, "Mn 3d": 7, "the rest": 3}, "shares_of_the_lowest_empty_state_percent": {"V 3d": 50, "O 2p": 23, "Mn 3d": 22, "the rest": 5}, "other_spins_edge_below_the_valence_band_top_eV": 1.34, "other_spins_edge_above_the_conduction_band_bottom_eV": 0.3, "top_and_bottom_have_opposite_spins": false}, "structure": {"cell": {"a": 4.869, "b": 5.22, "c": 7.623, "alpha": 96.74, "beta": 90.81, "gamma": 90.28}, "sites": [["Mg", "1a", -0.0003, -0.0034, 0.0023], ["Mn", "1a", 0.5029, 0.4852, 0.006], ["V", "1a", 0.0104, 0.5467, 0.7052], ["V", "1a", 0.5072, 0.0501, 0.7047], ["V", "1a", 0.5083, 0.0893, 0.2531], ["V", "1a", 0.9986, 0.6003, 0.2539], ["O", "1a", 0.1561, 0.6228, 0.9245], ["O", "1a", 0.1734, 0.9024, 0.2372], ["O", "1a", 0.1873, 0.293, 0.6344], ["O", "1a", 0.2845, 0.4027, 0.2462], ["O", "1a", 0.3176, 0.7969, 0.6425], ["O", "1a", 0.3663, 0.1409, 0.9265], ["O", "1a", 0.6136, 0.0992, 0.4577], ["O", "1a", 0.69, 0.7854, 0.1264], ["O", "1a", 0.6995, 0.4233, 0.7604], ["O", "1a", 0.7836, 0.3056, 0.1315], ["O", "1a", 0.8102, 0.9237, 0.7653], ["O", "1a", 0.8914, 0.6095, 0.4561]], "relaxed_in": "r²SCAN+U (U = 1.7 eV on Mn and 1 eV on V)", "starting_structure": "a calculated one from the Materials Project"}, "ground_state": {"method": "r²SCAN+U", "program": "our DFT code", "energy_above_hull_meV_per_atom": 77, "magnetic_order": "ferromagnetic"}, "notes_on_the_results": {"notes": ["The remaining notes are on the crystal's structure and ground state.", "Learned potentials relaxed some other structures of this formula and put them higher, and DFT didn't calculate them, so one may still be lower.", "The electrons with a U may settle in several states, and this is the lowest that a search found in this cell."]}, "run_times": {"this_property": ["Our DFT code, r²SCAN+U single point with density of states (18 atoms, 144 k-points, 1,056-point k-mesh for the density of states, spin-polarised): 3.0 min on 16 vCPUs (AMD EPYC)."]}}